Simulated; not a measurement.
{"formula": "Gd5V2O12", "space_group": "C2", "property": "surface energy and band edges", "of": {"face": "(0 0 1)", "terminations": ["GdO2, with 2 O at 0.69 Å beneath it as cut", "Gd, with 2 O at 0.46 Å beneath it as cut"]}, "method": {"name": "r²SCAN+U (U = 1 eV on V) on a slab", "program": "dft"}, "notes": ["The cut breaks 16.7 Gd–O (2.31 to 2.46 Å) bonds per nm², for the two new faces together.", "The slab's two sides differ, so its energy and stress are their means, and any pair of numbers is in the order of the terminations.", "With a U, the d or f electrons at a face may have several states, and no other was sought.", "The slab is bare and stoichiometric. A learned potential (PET-OMat, with Tb for Gd) chose its cut.", "The remaining notes are on the crystal's structure and ground state.", "In our tests on oxides, the gap in r²SCAN with a U missed measured ones by 0.5 eV on average, and was about as often too wide as too narrow.", "r²SCAN+U can choose the wrong magnetic order, or give one to a crystal that really has none."], "caution": "Some of these results are doubtful; see the notes after them.", "values": {"mean_surface_energy_J_per_m2": null, "ionisation_energy_eV": null, "electron_affinity_eV": null}, "structure": {"cell": {"a": 12.257, "b": 5.861, "c": 7.372, "beta": 107.47}, "sites": [["Gd", "2a", 0, 0, 0], ["Gd", "4c", 0.1906, 0.5014, 0.3321], ["Gd", "4c", 0.1925, 0.5026, 0.8575], ["V", "2b", 0, 0.2664, 0.5], ["V", "2b", 0, 0.793, 0.5], ["O", "4c", 0.0003, 0.5059, 0.3245], ["O", "4c", 0.0011, 0.9885, 0.6803], ["O", "4c", 0.1535, 0.251, 0.0773], ["O", "4c", 0.1544, 0.7509, 0.078], ["O", "4c", 0.1563, 0.7408, 0.577], ["O", "4c", 0.1563, 0.2549, 0.5768]], "relaxed_in": "r²SCAN+U (U = 1 eV on V)", "starting_structure": "a guess, made by putting other elements into another crystal's structure, and relaxing or resizing it with learned potentials", "slab": {"atoms": 57, "thickness_A": 21.1, "surface_cell": {"a": 5.86, "b": 6.79, "gamma": 115.6}}}, "ground_state": {"method": "r²SCAN+U", "program": "dft", "energy_above_hull_meV_per_atom": 8, "magnetic_order": "ferrimagnetic", "kind_of_order_is_decided_in_this_method": false}, "notes_on_the_results": {"notes": ["Those differ slightly, which adds to the error of any difference between the runs, and can by itself fail a check.", "As cut, the slab has an electric field inside, from a polar cut or from charge that passes between its sides, and it wasn't relaxed. Another termination of this face needn't have one. Such a field tilts a slab's levels, and makes its energy depend on its thickness. So its figures are unreliable, and none is given as a value.", "The remaining notes are on the crystal's structure and ground state.", "The magnetic order is undecided, since the lowest states are too close to rank with confidence."], "on_the_method": {"known_error": "None applies, since it gives no value."}}, "run_times": {"this_property": ["The learned potential PET-OMat, first guess at the structure, which DFT may not use (19 atoms): 20 s on 4 vCPUs (AMD EPYC).", "The learned potential PET-OMat, screening and relaxations of candidate slabs, 5 runs (at most 96 atoms): from 68 s (1 face) to 5.5 min (14 faces) on 16 vCPUs, summing to 16 min.", "r²SCAN+U single point, 17 runs (spin-polarised): from 25 s (19 atoms, 60 k-points) to 17 min (57 atoms, 64 k-points, cell with vacuum) on 16 vCPUs, summing to 83 min.", "r²SCAN+U single point, 4 runs (19 atoms, spin-polarised): from 47 s to 57 s (both of those: 48 k-points) on 4 vCPUs (AMD EPYC), summing to 3.6 min.", "r²SCAN+U single point, 3 runs (114 atoms, spin-polarised, cell with vacuum): from 15 min (40 k-points) to 81 min (32 k-points) on 32 vCPUs, summing to 1.9 h.", "r²SCAN+U single point, out of memory, 2 runs (spin-polarised, cell with vacuum): 10 s (114 atoms, 6 k-points) and 23 s (95 atoms, 56 k-points) on 32 vCPUs (AMD EPYC).", "r²SCAN+U single point, with its SCF unconverged (114 atoms, 6 k-points, spin-polarised, cell with vacuum): 3.4 h on 32 vCPUs (AMD EPYC).", "r²SCAN+U single point (114 atoms, 6 k-points, spin-polarised, cell with vacuum): 26 min on 32 vCPUs (AMD EPYC).", "r²SCAN+U relaxation in a fixed cell, 6 runs (spin-polarised): from 51 s (19 atoms, 60 k-points, 7 steps) to 5.0 min (76 atoms, 6 k-points, cell with vacuum, 6 steps) on 16 vCPUs (AMD EPYC), summing to 15 min.", "r²SCAN+U relaxation in a fixed cell (114 atoms, 15 k-points, spin-polarised, cell with vacuum, 7 steps): 15 min on 32 vCPUs (AMD EPYC).", "r²SCAN+U relaxation in a fixed cell (114 atoms, 6 k-points, spin-polarised, cell with vacuum, 18 steps): 2.9 h on 32 vCPUs (AMD EPYC).", "r²SCAN+U single point with band energies (114 atoms, 32 k-points, bands at 17 k-points, spin-polarised, cell with vacuum): 16 min on 32 vCPUs (AMD EPYC).", "r²SCAN+U single point with band energies (57 atoms, 12 k-points, bands at 29 k-points, spin-polarised, cell with vacuum): 3.1 min on 16 vCPUs (AMD EPYC).", "r²SCAN+U single point with band energies (19 atoms, 30 k-points, bands at 1 k-point, spin-polarised): 44 s on 4 vCPUs (AMD EPYC).", "HSE06 single point with band energies (19 atoms, 30 k-points, bands at 2 k-points, spin-polarised): 77 s on 16 vCPUs (AMD EPYC).", "HSE06 single point (38 atoms, 6 k-points, spin-polarised, cell with vacuum): 48 min on 16 vCPUs (AMD EPYC).", "Together these used 337 vCPU-hours.", "These runs were for 6 cuts of its faces together."]}}